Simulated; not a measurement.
{"material": "C2/m NbAs₂(20-1) on Pm-3m TmMg(100)", "family": "joints between two conductors", "design": {"substrate": "TmMg", "film": "NbAs2", "fit": 1}, "method": "One abrupt interface between two stoichiometric slabs in vacuum, at 0 K, with the film strained to the substrate. Indices are on the axes of each space group's standard setting. Each crystal was relaxed beforehand in r²SCAN+rVV10 in VASP. The learned potential PET-MAD ranked its faces and endings, and with D3 chose the arrangement, and but for magnetic metals and some other magnets set the film's thinning and inner displacements and each slab's far face, which DFT holds as they are. r²SCAN+rVV10 in our DFT code (PAW, 480 eV, dipole correction) relaxed up to 6 Å on each side of the interface, and the same atoms of each slab alone, for up to three pairs of endings. The values are those of the pair with the highest work of separation less the cost of its two cuts, which is the potential's less what the bare slabs gain in DFT.", "check_against_measurements": {"summary": "The works were compared with published values for 30 pairs. The 6 pairs of solid elements, whose values rest on estimated surface energies, were 0.27 J/m² off (root mean square), but the 24 of a metal on a carbide, nitride or boride, mostly measured as liquid drops and then raised by 28% (the median by which the solid metals' calculated surface energies exceed their liquids' measured surface tensions), were 1.3 J/m² too high on average, and their differences hardly beat predicting none (1.15 against 1.26 J/m²). The work functions of 41 faces, nearly all of elements, were 0.31 eV off, and 0.11 eV too low on average. Works between other compounds, and the distance, are unchecked. About a fifth of the library was added after this comparison: most of its magnets, ordered alloys and semimetals, every crystal of over 24 atoms, and those with Pr, Nd or a noble gas.", "properties": {"work of separation": {"bar": "missed, with an error in a change of 1.18 J/m², against a bar of 0.45 and 1.44 for predicting no change", "least_change_taken_as_resolved": "1.45 J/m²"}, "contact potential": {"bar": "missed, with an error in a change of 0.41 eV, against a bar of 0.30 and 0.82 for predicting no change", "least_change_taken_as_resolved": "0.45 eV"}}}, "known_limit": "Where our DFT code holds a lanthanide's 4f shell in the core, it uses pslibrary's PAW files with an added f projector. That projector was set by agreement with VASP, so a repeat in VASP isn't wholly independent.", "warnings": ["The 4f electrons of Tm are held in the core, as for a trivalent atom, by pslibrary's PAW files with an added f projector that was set by agreement with VASP.", "Nothing tests how far the two crystals would react in time, or whether this interface could be grown. Other faces, endings or oxygen contents can give very different values."], "caution": "Some of these results are doubtful; see the notes after them.", "substrate": {"formula": "TmMg", "space_group": "Pm-3m", "lattice_lengths_A": [3.736, 3.736, 3.736], "face": "(100)", "cells_in_the_ending": 1, "outer_planes_before_relaxing": "Tm, Mg at 1.9 Å", "on_the_relaxed_bare_face": "each element's outermost atom lies at a depth of 0.0 Å for Tm and 1.8 Å for Mg", "bare_work_function_eV": 3.14}, "film": {"formula": "NbAs2", "space_group": "C2/m", "lattice_lengths_A": [9.362, 3.405, 7.82], "face": "(20-1)", "cells_in_the_ending": 1, "outer_planes_before_relaxing": "As₂, Nb at 0.8 Å, Nb at 1.9 Å, As₂ at 2.6 Å", "on_the_relaxed_bare_face": "each element's outermost atom lies at a depth of 0.0 Å for As and 0.8 Å for Nb", "note": "The lattice lengths are the unstrained crystal's, and the bare levels the strained film's.", "bare_work_function_eV": 5.25}, "fit": "5 cells of NbAs₂(20-1) on 8 of TmMg(100), with [132] along [012], in 111.7 Å² and 154 atoms; the film is strained by −1.8% and −2.6% in the plane and +1.3% along its normal", "values": {"work_of_separation_J_per_m2": 3.21, "shortest_distance_across_A": 2.58, "contact_potential_eV": 2.11}, "standard_errors": {}, "definitions": {"work_of_separation_J_per_m2": "The energy to part the interface into two relaxed slabs, with the film still strained.", "shortest_distance_across_A": "The shortest distance between an atom of the substrate and one of the film.", "contact_potential_eV": "The film's work function less the substrate's, on the bare faces that join."}, "search": ["the learned potential PET-MAD, with D3's dispersion, relaxed 32 placings of 2 pairs of endings, and has a work of separation of 3.34 J/m² for this one", "TmMg ends, before relaxing and in one cell of its face, in Tm, Mg at 1.9 Å", "NbAs₂ ends, before relaxing and in one cell of its face, in As₂, Nb at 0.8 Å, Nb at 1.9 Å, As₂ at 2.6 Å", "the potential has no spin, and was given Y in place of Tm"], "other_endings": ["in the same DFT with TmMg ending in Mg, Tm at 1.9 Å, which ranks 1.22 J/m² behind: contact potential +1.70 eV and work of separation 2.02 J/m², with a bare work function of 3.55 eV for TmMg and As–Mg nearest across (its joined cell's furthest atom, of As, moved 2.64 Å; less sure, for a rearranged joined cell, the start of a reaction or of mixing and a slab that may have changed form)"], "bonding": "shortest distance across 2.58 Å (As–Tm, the film's atom first); contacts within 1.17 times their covalent radii and 0.7 Å of both atoms' shortest: As–Tm 21.5 per nm² at 2.58–3.29 Å, Nb–Tm 3.6 per nm² at 3.11–3.20 Å", "structure": {"cell_A": [[3.736, 7.472, 0.0], [-11.208, 7.472, 0.0], [0.0, 0.0, 40.96]], "symbols": "Mg Tm Mg Tm Mg Tm Mg Tm Mg Tm Mg Tm Mg Tm Mg Tm Mg Tm Mg Tm Mg Tm Mg Tm Mg Tm Mg Tm Mg Tm Mg Tm Mg Tm Mg Tm Mg Tm Mg Tm Mg Tm Mg Tm Mg Tm Mg Tm Mg Tm Mg Tm Mg Tm Mg Tm Mg Tm Mg Tm Mg Tm Mg Tm As As Nb Nb As As As As Nb Nb As As As As Nb Nb As As As As Nb Nb As As As As Nb Nb As As As As Nb Nb As As As As Nb Nb As As As As Nb Nb As As As As Nb Nb As As As As Nb Nb As As As As Nb Nb As As As As Nb Nb As As As As Nb Nb As As As As Nb Nb As As As As Nb Nb As As", "substrate_atoms": 64, "positions_from_the_learned_potential_A": [[-5.6, 9.34, 6.54], [-7.47, 7.47, 8.54], [-5.6, 9.34, 10.48], [-7.47, 7.47, 12.39], [-5.6, 9.34, 14.26], [-7.45, 7.5, 16.19], [-5.62, 9.31, 18.19], [-7.9, 7.73, 20.33], [-5.6, 13.08, 6.54], [-7.47, 11.21, 8.54], [-5.6, 13.08, 10.48], [-7.47, 11.21, 12.39], [-5.6, 13.08, 14.26], [-7.43, 11.24, 16.18], [-5.52, 13.13, 18.11], [-7.11, 11.34, 20.18], [-1.87, 5.6, 6.54], [-3.74, 3.74, 8.54], [-1.87, 5.6, 10.48], [-3.74, 3.74, 12.39], [-1.87, 5.6, 14.26], [-3.8, 3.72, 16.19], [-2.0, 5.61, 18.04], [-3.46, 3.53, 20.18], [-1.87, 9.34, 6.54], [-3.74, 7.47, 8.54], [-1.87, 9.34, 10.48], [-3.74, 7.47, 12.39], [-1.87, 9.34, 14.26], [-3.79, 7.46, 16.18], [-1.85, 9.18, 18.1], [-4.21, 7.23, 20.21], [-5.6, 5.6, 6.54], [-3.74, 11.21, 8.54], [-5.6, 5.6, 10.48], [-3.74, 11.21, 12.39], [-5.6, 5.6, 14.26], [-3.77, 11.16, 16.2], [-5.73, 5.52, 18.1], [-3.34, 10.9, 20.3], [-9.34, 9.34, 6.54], [3.73, 7.47, 8.54], [-9.34, 9.34, 10.48], [0.0, 0.0, 12.39], [-9.34, 9.34, 14.26], [-11.15, 7.51, 16.18], [-9.26, 9.49, 18.06], [-0.17, 0.38, 20.04], [1.87, 5.6, 6.54], [-0.0, 3.74, 8.54], [1.87, 5.6, 10.48], [-0.0, 3.74, 12.39], [1.87, 5.6, 14.26], [0.0, 3.77, 16.22], [2.05, 5.66, 18.12], [0.17, 3.92, 20.04], [-1.87, 1.87, 6.54], [-0.0, 7.47, 8.54], [-1.87, 1.87, 10.48], [-0.0, 7.47, 12.39], [-1.87, 1.87, 14.26], [0.02, 7.42, 16.2], [-1.93, 1.87, 17.99], [-0.19, 7.23, 20.19], [-4.61, 11.75, 34.42], [-4.94, 5.98, 34.23], [-2.16, 11.11, 33.59], [-3.16, 6.88, 32.46], [-4.14, 4.52, 31.85], [-3.64, 12.24, 31.64], [-4.42, 9.98, 29.75], [-4.7, 4.24, 29.53], [-7.17, 4.87, 28.91], [-2.92, 5.12, 27.79], [-5.39, 5.75, 27.17], [-3.44, 10.47, 26.93], [-2.56, 5.29, 25.14], [-5.95, 5.47, 24.86], [-3.21, 10.62, 24.14], [-4.05, 6.35, 23.27], [-5.11, 4.08, 22.33], [-5.01, 11.77, 22.23], [-3.11, 8.76, 34.42], [-3.45, 2.99, 34.23], [-0.66, 8.12, 33.59], [-1.66, 3.89, 32.46], [1.09, 9.0, 31.85], [-2.15, 9.25, 31.64], [-2.92, 6.99, 29.75], [0.53, 8.72, 29.53], [-1.94, 9.35, 28.91], [-1.42, 2.13, 27.79], [-3.9, 2.76, 27.17], [-1.93, 7.49, 26.92], [-1.14, 2.27, 25.12], [-0.77, 9.98, 24.88], [-1.6, 7.63, 24.13], [-2.65, 3.42, 23.3], [0.2, 8.78, 22.27], [-3.17, 8.75, 22.25], [-1.62, 5.77, 34.42], [1.78, 7.48, 34.23], [0.83, 5.13, 33.59], [-0.17, 0.9, 32.46], [2.59, 6.01, 31.85], [-0.65, 6.26, 31.64], [-1.43, 4.0, 29.75], [2.03, 5.73, 29.53], [-0.45, 6.36, 28.91], [-7.4, 14.09, 27.79], [1.33, 7.24, 27.17], [-0.44, 4.48, 26.93], [-7.17, 14.2, 25.1], [0.76, 6.92, 24.86], [-0.15, 4.62, 24.14], [2.48, 7.73, 23.16], [2.08, 5.73, 21.23], [-1.83, 5.57, 21.93], [-0.12, 2.78, 34.42], [-7.93, 11.96, 34.23], [-8.88, 9.62, 33.59], [-6.15, 12.85, 32.46], [-7.13, 10.49, 31.85], [0.84, 3.27, 31.64], [0.06, 1.01, 29.75], [-7.69, 10.21, 29.53], [1.04, 3.37, 28.91], [-5.91, 11.1, 27.79], [-8.38, 11.73, 27.17], [-10.14, 8.97, 26.97], [-5.69, 11.22, 25.04], [-8.99, 11.41, 24.89], [-9.93, 9.07, 24.25], [-7.37, 12.37, 23.18], [-8.22, 9.92, 22.26], [-0.35, 2.52, 22.29], [-9.84, 7.27, 34.42], [-6.44, 8.97, 34.23], [-7.39, 6.63, 33.59], [-4.65, 9.86, 32.46], [-5.63, 7.51, 31.85], [-8.87, 7.76, 31.64], [-5.91, 12.97, 29.75], [-6.19, 7.22, 29.53], [-8.67, 7.86, 28.91], [-4.41, 8.11, 27.79], [-6.89, 8.74, 27.17], [-8.67, 5.98, 26.93], [-4.12, 8.27, 25.07], [-7.44, 8.45, 24.84], [-8.42, 6.1, 24.18], [-5.71, 9.33, 23.09], [-6.34, 6.89, 22.3], [-9.95, 7.18, 22.35]], "relaxed_positions_A": [[-5.6, 9.34, 6.54], [-7.47, 7.47, 8.54], [-5.6, 9.34, 10.48], [-7.47, 7.47, 12.39], [-5.6, 9.34, 14.26], [-7.43, 7.51, 16.1], [-5.61, 9.34, 18.07], [-7.92, 7.83, 20.22], [-5.6, 13.08, 6.54], [-7.47, 11.21, 8.54], [-5.6, 13.08, 10.48], [-7.47, 11.21, 12.39], [-5.6, 13.08, 14.26], [-7.44, 11.23, 16.13], [-5.49, 13.14, 17.99], [-7.14, 11.39, 20.05], [-1.87, 5.6, 6.54], [-3.74, 3.74, 8.54], [-1.87, 5.6, 10.48], [-3.74, 3.74, 12.39], [-1.87, 5.6, 14.26], [-3.83, 3.74, 16.08], [-2.0, 5.58, 17.91], [-3.43, 3.48, 20.01], [-1.87, 9.34, 6.54], [-3.74, 7.47, 8.54], [-1.87, 9.34, 10.48], [-3.74, 7.47, 12.39], [-1.87, 9.34, 14.26], [-3.79, 7.46, 16.12], [-1.85, 9.21, 17.92], [-4.24, 7.17, 20.08], [-5.6, 5.6, 6.54], [-3.74, 11.21, 8.54], [-5.6, 5.6, 10.48], [-3.74, 11.21, 12.39], [-5.6, 5.6, 14.26], [-3.79, 11.16, 16.08], [-5.76, 5.49, 17.97], [-3.31, 10.81, 20.18], [-9.34, 9.34, 6.54], [3.73, 7.47, 8.54], [-9.34, 9.34, 10.48], [0.0, 0.0, 12.39], [-9.34, 9.34, 14.26], [-11.12, 7.49, 16.12], [-9.32, 9.48, 17.95], [-0.31, 0.39, 19.97], [1.87, 5.6, 6.54], [-0.0, 3.74, 8.54], [1.87, 5.6, 10.48], [0.0, 3.74, 12.39], [1.87, 5.6, 14.26], [-0.0, 3.79, 16.13], [2.01, 5.67, 18.02], [0.14, 3.95, 19.91], [-1.87, 1.87, 6.54], [-0.0, 7.47, 8.54], [-1.87, 1.87, 10.48], [0.0, 7.47, 12.39], [-1.87, 1.87, 14.26], [0.03, 7.41, 16.1], [-1.91, 1.88, 17.8], [-0.28, 7.23, 20.0], [-4.58, 11.74, 34.25], [-4.92, 5.97, 34.06], [-2.13, 11.1, 33.42], [-3.13, 6.86, 32.29], [-4.11, 4.51, 31.68], [-3.62, 12.23, 31.47], [-4.39, 9.97, 29.58], [-4.67, 4.22, 29.36], [-7.15, 4.86, 28.74], [-2.89, 5.11, 27.62], [-5.37, 5.74, 27.0], [-3.41, 10.47, 26.76], [-2.55, 5.28, 24.93], [-5.95, 5.49, 24.67], [-3.19, 10.62, 23.95], [-4.05, 6.35, 23.08], [-5.09, 4.13, 22.07], [-5.0, 11.76, 22.01], [-3.09, 8.75, 34.25], [-3.42, 2.98, 34.06], [-0.64, 8.11, 33.42], [-1.63, 3.88, 32.29], [1.12, 8.99, 31.68], [-2.12, 9.24, 31.47], [-2.9, 6.98, 29.58], [0.56, 8.71, 29.36], [-1.92, 9.34, 28.74], [-1.4, 2.12, 27.62], [-3.87, 2.75, 27.0], [-1.91, 7.49, 26.76], [-1.15, 2.25, 24.95], [-0.76, 9.99, 24.69], [-1.59, 7.66, 23.96], [-2.65, 3.41, 23.1], [0.29, 8.76, 22.01], [-3.15, 8.71, 22.06], [-1.59, 5.76, 34.25], [1.81, 7.47, 34.06], [0.86, 5.12, 33.42], [-0.14, 0.89, 32.29], [2.62, 6.0, 31.68], [-0.63, 6.25, 31.47], [-1.4, 3.99, 29.58], [2.05, 5.72, 29.36], [-0.42, 6.35, 28.74], [-7.37, 14.08, 27.62], [1.36, 7.23, 27.0], [-0.42, 4.47, 26.76], [-7.15, 14.18, 24.94], [0.74, 6.89, 24.68], [-0.13, 4.56, 23.97], [2.54, 7.76, 23.04], [1.99, 5.7, 21.09], [-1.86, 5.52, 21.65], [-0.1, 2.77, 34.25], [-7.9, 11.95, 34.06], [-8.86, 9.61, 33.42], [-6.12, 12.84, 32.29], [-7.1, 10.48, 31.68], [0.87, 3.26, 31.47], [0.09, 1.0, 29.58], [-7.66, 10.2, 29.36], [1.07, 3.36, 28.74], [-5.88, 11.09, 27.62], [-8.36, 11.71, 27.0], [-10.13, 8.96, 26.79], [-5.67, 11.21, 24.88], [-8.99, 11.39, 24.72], [-9.91, 9.06, 24.05], [-7.32, 12.35, 23.01], [-8.14, 9.93, 22.13], [-0.31, 2.52, 22.11], [-9.81, 7.26, 34.25], [-6.41, 8.96, 34.06], [-7.36, 6.62, 33.42], [-4.62, 9.85, 32.29], [-5.6, 7.49, 31.68], [-8.85, 7.74, 31.47], [-5.89, 12.96, 29.58], [-6.17, 7.21, 29.36], [-8.64, 7.85, 28.74], [-4.39, 8.1, 27.62], [-6.86, 8.73, 27.0], [-8.64, 5.97, 26.76], [-4.1, 8.26, 24.9], [-7.42, 8.43, 24.65], [-8.42, 6.09, 23.98], [-5.67, 9.32, 22.92], [-6.35, 6.91, 22.12], [-9.95, 7.18, 22.12]], "largest_force_eV_per_A": 0.075}, "notes_on_the_results": {"warnings": ["NbAs₂ has few states at its Fermi level, which its faces, strain or doping can therefore move, and it's calculated without spin–orbit coupling.", "The joined cell has rearranged, moving an atom of As in NbAs₂ by 1.3 Å, and another search could end elsewhere.", "The crystals have begun to react or mix, and the values include that. These atoms have lost at least half of their shortest bonds to their own crystal, and are bonded to the other: 1 As of NbAs₂ (from As to Tm)."]}, "run_times": ["structure search with the learned potential PET-MAD and D3 (154 atoms): 249 s on 16 vCPUs (AMD EPYC).", "r²SCAN+rVV10 relaxation of a slab in our DFT code, 5 runs (64 to 154 atoms): 50 to 1,211 s each on 16 vCPUs (AMD EPYC).", "r²SCAN+rVV10 single point of a slab in our DFT code, 2 runs (154 atoms): 584 to 1,072 s each on 60 vCPUs (Intel Xeon).", "r²SCAN+rVV10 single point of a slab in our DFT code, 3 runs (64 to 90 atoms): 74 to 451 s each on 16 vCPUs (AMD EPYC)."]}